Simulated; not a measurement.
{"formula": "LaPdCd", "space_group": "P-62m", "property": "orbital make-up of the electronic states", "method": {"name": "r²SCAN, with Löwdin's projections of the states", "program": "our DFT code", "known_error": "In our tests on 61 crystals, our DFT code and VASP agreed within 0.05 eV on a centre and 1 point on a share nine times in ten, but another choice of orbitals often changes a share by 10 to 60% of itself, and typically moves a centre by 0.1 eV, or by 0.3 for an early metal's d and 0.7 for a metal's p."}, "notes": ["Our DFT code projects the states on free atoms' orbitals, made orthogonal by Löwdin's method, and our own script averages over energy, so counts and shares are approximate.", "A shell's centre is the mean energy of the middle 80% of its filled states, over all its element's atoms, and its marks are the means around their 10% and 90% points. Its count includes its share of the bonds, so a formally empty shell has one too.", "In our tests against measurement (in arXiv:1505.05245 and arXiv:2007.11150), r²SCAN put the d states of Zn and Cd 1.6 to 3.2 eV too high.", "Energies are from the Fermi level, and states are counted down to −12 eV, or −17 for La 5d and Cd 4d. A shell may have gaps between its marks, so its centre is a mean and needn't be a level. Weight in a distant band can pull a mark far out, and the centre too.", "Densities of states are of both spins, and are converged to about 5%, except beside narrow peaks and in dips. Those at the Fermi level are averaged over about 0.1 eV, so beside a steep edge they take in its tail.", "The rest of the states lies in shells that aren't named, such as most elements' outer s, or in no orbital, as between the atoms. Most metals' empty p shells aren't projected on, so their neighbours' counts and shares take in part of that weight.", "The d shell of La is wide enough to take in part of the neighbours' states, so its weight in the filled states and at the Fermi level can be too high.", "The f shell of La is empty in the free atom, so its count is mixed in from other states, and its weight in the filled states and at the Fermi level depends much on the projection."], "structure": {"cell": {"a": 7.756, "c": 4.131}, "sites": [["La", "3f", 0.4096, 0, 0], ["Pd", "1a", 0, 0, 0], ["Pd", "2d", "1/3", "2/3", 0.5], ["Cd", "3g", 0.7547, 0, 0.5]], "relaxed_in": "r²SCAN", "starting_structure": "a calculated one from the Materials Project"}, "values": {"filled_shells": {"La 5d": {"electrons_per_atom": 2.3, "centre_eV": -2.06, "lower_mark_eV": -4.6, "upper_mark_eV": -0.2}, "La 4f": {"electrons_per_atom": 0.2, "centre_eV": -1.81, "lower_mark_eV": -4.0, "upper_mark_eV": -0.1}, "Pd 4d": {"electrons_per_atom": 9.4, "centre_eV": -3.17, "lower_mark_eV": -3.9, "upper_mark_eV": -2.5}, "Cd 4d": {"electrons_per_atom": 9.9, "centre_eV": -8.98, "lower_mark_eV": -9.2, "upper_mark_eV": -8.8}}, "states_at_the_fermi_level_per_eV_per_atom": 0.7, "mean_states_per_eV_per_atom_in_ranges_from_the_fermi_level": {"−1.5 to 0 eV": 0.48, "−0.3 to 0 eV": 0.68, "0 to 0.3 eV": 0.65, "0 to 1.5 eV": 0.71}, "shares_at_the_fermi_level_percent": {"La 5d": 52, "La 4f": 7, "Pd 4d": 6, "the rest": 34}, "states_at_the_fermi_level_per_eV_per_atom_of_its_element": {"La 5d": 1.09, "La 4f": 0.14, "Pd 4d": 0.13, "Cd 4d": 0.008}}, "ground_state": {"method": "r²SCAN", "program": "our DFT code", "energy_above_hull_meV_per_atom": 0, "magnetic_order": "none"}, "notes_on_the_results": {"notes": ["Within 1.5 eV of the Fermi level the density of states, per eV and atom and averaged over about 0.1 eV, is highest (0.91) at +1.10 eV. It stays above half of that from −0.58 to +1.38 eV. Within 1.5 eV of the Fermi level it is lowest (0.22) at −0.80 eV."]}, "run_times": {"this_property": ["Our DFT code, r²SCAN single point with density of states (9 atoms, 324 k-points, 1,600-point k-mesh for the density of states): 31 s on 16 vCPUs (AMD EPYC)."]}}